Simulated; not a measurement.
{"formula": "MgZrCo", "space_group": "Cmcm", "property": "magnetocrystalline anisotropy and orbital moments", "method": {"name": "r²SCAN with spin–orbit coupling, in the projected form, by second variation, summed by tetrahedra", "program": "dft", "known_error": "On 20 ferromagnetic metals in our tests, given their measured structures and orders, it had the measured easy direction for 16 and the anisotropy constant within a factor of two for 10, but another order can reverse its sign. r²SCAN has no unique form for spins that can tilt. On 60 random magnets with small cells, in the DFT code but with smearing, older PAW data and coarser k-meshes, the spin–orbit part in its multicollinear form, which we trust less, differed from the projected form's by a median of 21%, and had the other sign for 6. In the projected form, second variation came within 10% of self-consistent runs for 56 of the 58 of those that had both."}, "notes": ["In the calculated order, spins are opposed in all of the Co–Co pairs at 2.65 Å and in none at 3.17 Å. The real crystal's pattern can be another.", "The anisotropy is for 0 K, and includes the dipolar energy. We haven't tested the orbital moments against measurements.", "The remaining notes are on the crystal's structure and ground state.", "r²SCAN puts the magnetic metals Cr, Fe and Co too low in energy beside many of their compounds, so one that has been made can seem unstable, most of all where that element is among its competing phases.", "r²SCAN can give a metal moments that are too large, or that the real one lacks, and can choose the wrong order."], "caution": "The crystal's structure or ground state is in some doubt; see the notes after the results.", "structure": {"cell": {"a": 3.169, "b": 17.145, "c": 4.101}, "sites": [["Mg", "4c", 0, 0.2001, 0.25], ["Zr", "4c", 0, 0.4217, 0.25], ["Co", "4c", 0, 0.0488, 0.25]], "relaxed_in": "r²SCAN", "starting_structure": "a calculated one from the Alexandria database"}, "values": {"anisotropy_constant_MJ_per_m3": 0.05, "anisotropy_energy_meV_per_magnetic_atom": 0.017, "easy_axis": "c", "hard_axis": "a", "direction_is_clear_of_the_k_point_error": true, "orbital_moments_μB": {"spins along c": {"Zr": -0.002, "Co": 0.041}, "spins along b": {"Zr": -0.01, "Co": 0.04}}}, "ground_state": {"method": "r²SCAN", "program": "dft", "energy_above_hull_meV_per_atom": 83, "magnetic_order": "antiferromagnetic"}, "notes_on_the_results": {"notes": ["Spin–orbit coupling is added to the collinear state by second variation. In r²SCAN the spin moments within atomic spheres are Zr ±0.10, Co ±0.97 μB.", "The easiest direction is c. Spins along b cost 0.0173 meV per magnetic atom more, and along a, the hardest, 0.0193. The barrier between the first two is K = 0.050 MJ/m³, to within about 0.014 from the k-points and how they are summed.", "In meV per magnetic atom, the energy along b less that along c is made of +0.0187 from spin–orbit coupling in second variation with smearing, +0.0011 from removing the smearing and −0.0025 from the dipolar fields between the atoms (without a sample's shape). Half the change in each element's spin–orbit energy is Mg −0.0009, Zr +0.0264, Co −0.0060. That splits what two elements cause together equally between them, and would add up to the first part if second order were exact.", "Orbital moments are means over a site's atoms, projected on orthogonalised (Löwdin) atomic orbitals, in second variation, and positive where parallel to the atom's spin.", "The dipolar part is summed over the spin density of the run without spin–orbit coupling. It leaves out each atom's field on itself, taking an atom to be all the points that lie nearest to it. With touching spheres as the atoms, it would be −0.0021 meV per magnetic atom, in place of −0.0025.", "In its projected form, r²SCAN sees the spin density only along the direction that is being tested, so a tilt of the spins away from that direction has no exchange field.", "The finest k-mesh has 1,600 points. The directions' energies are summed on it by tetrahedra, which have no smearing but converge more slowly with the k-mesh. The density, the spin and orbital moments and the elements' shares have a Gaussian smearing of 0.1 eV. The PAW data and the cutoff, of 561 eV, are the defaults of the DFT code.", "The remaining notes are on the crystal's structure and ground state.", "Against the structure on which the magnetic orders were first compared, the lowest one's relaxation strains the crystal by up to 3.4% and shifts atoms by up to 0.10 Å."]}, "run_times": {"this_property": ["r²SCAN single point (12 atoms, 200 k-points, spin-polarised): 19 s on 8 vCPUs (Intel Xeon).", "NumPy and SciPy, dipolar sum over the spin density: 4 s on 8 vCPUs (Intel Xeon).", "r²SCAN single point with force-theorem magnetic anisotropy, continued from the converged state (12 atoms, 200 k-points, 1,600-point k-mesh for the non-self-consistent bands, spin-polarised): 2.7 min on 8 vCPUs (Intel Xeon).", "Together these used 25 vCPU-minutes."]}}